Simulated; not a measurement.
{"formula": "TaNbC", "space_group": "P3m1", "property": "relaxed structure and formation energy", "method": {"name": "r²SCAN", "program": "dft", "known_error": "On alloys and other crystals with few anions or none in our tests, it missed measured formation enthalpies by 0.05 eV per atom and volumes by 1.5% on average. Its competing phases and elements may have used any of our builds. Put on one zero, their energies agreed within 0.13 meV per atom in nine of ten, but about one magnetic run in fifty ended in another state."}, "notes": ["A learned potential took the relaxation's first steps, and DFT finished it. No distortion of lower symmetry was looked for, except any that an order of spins or orbitals brings, so the crystal may be unstable against one.", "The values with spin–orbit coupling rest on a further run, with no atom moved. All the others leave it out.", "The hull is built from a list of measured and predicted phases of these elements, in the same method. Most of those were relaxed by a learned potential and then loosely by DFT, which in a few left the potential's cell as it was.", "In our tests the cohesive energies of 22 transition metals missed by 0.4 eV per atom on average, and a compound carries its elements' errors in proportion.", "The states at the Fermi level are averaged over about 0.1 eV.", "The formation energy is relative to bcc Ta, bcc Nb and graphite."], "structure": {"cell": {"a": 3.121, "c": 4.964}, "sites": [["Ta", "1a", 0, 0, 0], ["Nb", "1b", "1/3", "2/3", 0.4962], ["C", "1c", "2/3", "1/3", 0.7512]], "relaxed_in": "r²SCAN", "before_relaxation": {"source": "a calculated one from the Alexandria database", "space_group": "P3m1", "cell": {"a": 3.138, "c": 4.982}, "sites": [["Ta", "1a", 0, 0, 0], ["Nb", "1b", "1/3", "2/3", 0.4964], ["C", "1c", "2/3", "1/3", 0.7521]]}}, "values": {"formation_energy_eV_per_atom": -0.642, "energy_above_hull_meV_per_atom": 3, "cohesive_energy_eV_per_atom": 7.98, "band_gap_eV": 0.0, "states_at_fermi_level_per_eV_per_atom": 0.23, "unenhanced_sommerfeld_coefficient_mJ_per_K2_per_mol_of_atoms": 0.54, "density_g_per_cm3": 11.33, "volume_Å3_per_atom": 13.96, "magnetic_order": "none", "formation_energy_with_spin_orbit_eV_per_atom": -0.648, "band_gap_with_spin_orbit_eV": 0.0, "states_at_fermi_level_with_spin_orbit_per_eV_per_atom": 0.22, "dimensions_of_bonding": 3, "is_polar": true, "nearest_neighbours_Å": {"Ta–C": 2.18, "Nb–C": 2.2}, "neighbours": {"Ta": "3 C at 2.18 Å, 6 Nb (3 at 3.05 and 3 at 3.08 Å) and 6 Ta at 3.12 Å", "Nb": "3 C at 2.20 Å, 6 Ta (3 at 3.05 and 3 at 3.08 Å) and 6 Nb at 3.12 Å", "C": "3 Ta at 2.18 Å and 3 Nb at 2.20 Å [CTa₃Nb₃ octahedron]"}, "lowest_mixture_of_other_formulas": [{"formula": "Nb2C", "space_group": "Pnma", "share_of_atoms": 0.5, "formation_energy_eV_per_atom": -0.591, "structure_is_from": "the Materials Project"}, {"formula": "Ta2C", "space_group": "P-3m1", "share_of_atoms": 0.5, "formation_energy_eV_per_atom": -0.698, "structure_is_from": "the Materials Project"}], "energy_above_that_mixture_meV_per_atom": 3}, "notes_on_the_results": {"notes": ["Through its 3 C, Ta shares edges with 3 Nb, and corners with 6 Ta (Ta–C–Ta 91°) and 3 Nb. Through its 3 C, Nb shares edges with 3 Ta, and corners with 3 Ta and 6 Nb (Nb–C–Nb 90°).", "Another structure of this formula, one from Alexandria in space group C2/m, lies 1 meV per atom above the crystal, which counts as a tie, and has nearly the same volume.", "No lower state came from starting with parallel spins.", "Its electrons could fill whole bands, but these overlap the next by at least 0.73 eV."]}, "run_times": {"relaxation_and_ground_state": ["The learned potential PET-MAD, first guess at the structure, which DFT may not use (3 atoms): 15 s on 4 vCPUs (AMD EPYC).", "r²SCAN single point, 4 runs (3 atoms): from 6 s (847 k-points, light settings) to 14 s (847 k-points, spin-polarised, light settings) on 4 vCPUs, summing to 40 s.", "r²SCAN relaxation, 2 runs (3 atoms): 6 s (1,125 k-points, 4 steps) and 38 s (6,048 k-points, 5 steps) on 4 vCPUs.", "r²SCAN single point with band energies, 4 runs (3 atoms, 1,352 k-points): from 7 s (bands at 54 k-points) to 61 s (bands at 2,044 k-points) on 4 vCPUs, summing to 90 s.", "r²SCAN single point with density of states (3 atoms, 3,600 k-points): 13 s on 4 vCPUs (AMD EPYC 9R45).", "r²SCAN+SOC single point with density of states (3 atoms, 3,600 k-points): 28 s on 4 vCPUs (Intel Xeon 6975P-C).", "Together these used 15 vCPU-minutes."]}}